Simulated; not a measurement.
{"formula": "FeCuSb", "space_group": "P4/nmm", "property": "phonon-limited electrical resistivity", "method": {"name": "Harmonic phonons and their coupling to each spin's electrons by linear response in PBEsol, without spin–orbit coupling, and then the Boltzmann equation with the spins held in the ground state's order, whose result our own script scales to the converged plasma energies", "program": "dft", "known_error": "It leaves out magnons and disorder of the spins, and in our tests it gave 0.24 to 0.79 times the measured resistivities of seven magnets that are ordered at 300 K, and Fe's current a polarisation of 21%, against 77% measured in a film (arXiv:2412.20531)."}, "notes": ["The mesh of phonons stands for a supercell 12 Å wide.", "The resistivity that is given without an axis is the inverse of the conductivity's mean over directions, any mean free path is a mean too, and each plasma energy a root mean square.", "Magnons and disorder of the spins are left out. They add to the resistivity and mix the two spins' currents, the more so the nearer the ordering temperature is, which isn't calculated here.", "A magnet's phonons are interpolated plainly, with no correction from the mesh for the Fermi surface, which can put λ a fifth or more off.", "These numbers are for spins that are held in order, which can itself make directions differ. If the real crystal orders only below 300 K, or not at all, then at 300 K its current isn't polarised, and any disordered moments may scatter more than the phonons do.", "It's in PBEsol since we don't run r²SCAN's linear response on magnets.", "The remaining notes are on the crystal's structure and ground state.", "r²SCAN puts the magnetic metals Cr, Fe and Co too low in energy beside many of their compounds, so one that has been made can seem unstable, most of all where that element is among its competing phases.", "In square sheets of Fe in tetrahedra, r²SCAN gives moments that are too large, and often a gap. Real crystals with such sheets are mostly metals, with smaller moments or, as in FeSe and LiFeAs, no magnetic order.", "r²SCAN can give a metal moments that are too large, or that the real one lacks, and can choose the wrong order."], "caution": "Some of these results are doubtful; see the notes after them.", "structure": {"origin_choice": 2, "cell": {"a": 3.874, "c": 6.372}, "sites": [["Fe", "2a", 0.75, 0.25, 0], ["Cu", "2c", 0.25, 0.25, 0.2771], ["Sb", "2c", 0.25, 0.25, 0.6965]], "relaxed_in": "r²SCAN", "starting_structure": "a calculated one from the Materials Cloud three-dimensional crystals database, as copied in the data set Massive Atomic Diversity"}, "values": {"resistivity_300K_microohm_cm": 21, "resistivity_by_axis_300K_microohm_cm": {"a": 20, "c": 23}, "current_weighted_mean_free_path_300K_nm": 9.5, "currents_spin_polarisation_towards_the_majority_percent": 73, "largest_size_of_that_polarisation_along_any_direction_percent": 98, "carriers_by_spin": {"majority": {"plasma_energy_eV": 4.1, "states_at_fermi_level_per_eV_per_atom": 0.21, "electron_phonon_coupling_lambda": 0.32, "transport_electron_phonon_coupling": 0.35}, "minority": {"plasma_energy_eV": 1.1, "states_at_fermi_level_per_eV_per_atom": 0.16, "electron_phonon_coupling_lambda": 0.12, "transport_electron_phonon_coupling": 0.15}}}, "ground_state": {"method": "r²SCAN", "program": "dft", "energy_above_hull_meV_per_atom": 45, "magnetic_order": "ferromagnetic"}, "notes_on_the_results": {"notes": ["The values aren't for the structure given, but for the one to which it relaxes again in PBEsol, where its volume is 4.1% smaller. The moments within its atoms' spheres are 19% below the ground state's, and its net moment is 2.23 μB per formula unit, against the ground state's 2.60.", "The current is shared between the spins by Ziman's formula, as if only phonons scattered, and no collision flipped a spin. Its polarisation is then +73% in the mean over directions, and runs from +63% to +98% with the direction.", "Any mean free path isn't scaled to the converged plasma energies, and its convergence wasn't checked. With an eighth of the points on the mesh for the Fermi surface, the resistivity differs by up to 3%. For any spin that carries much of the current, the full mesh's density of states is within 3% of the converged one. The phonons' own mesh wasn't refined. At q = (0.5, 0, 0), q = (0.5, 0, 0.5), q = (0.5, 0.5, 0) and q = (0.5, 0.5, 0.5) in the reciprocal axes of the cell that is given, where a distortion would double the primitive cell, the phonons are merely interpolated, so an instability there could be missed."]}, "run_times": {"this_property": ["PBEsol single point, 2 runs (6 atoms, spin-polarised): 5 s (100 k-points) and 12 s (968 k-points) on 4 vCPUs (AMD EPYC).", "PBEsol relaxation (6 atoms, 384 k-points, spin-polarised, 6 steps): 14 s on 4 vCPUs (AMD EPYC).", "PBEsol DFPT electron–phonon coupling with its ground state and Boltzmann resistivity (6 atoms, 486 k-points, 18-point q-mesh, 9,216-point fine k- and q-mesh, spin-polarised): 13 min on 60 vCPUs (Intel Xeon).", "Together these used 13 vCPU-hours."]}}